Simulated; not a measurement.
{"series": "Si–H–Si → Si–Si + H on a nearby anion, in a cell of charge +1, at the vacancy that O149 leaves in a stack of orthorhombic HfO₂(100) on amorphous SiO₂, and in stacks of the same bonding, by the share of Zr among Hf and Zr", "what_changes": "the share of Zr among Hf and Zr", "about": "These values are gathered from the members' own records, and the series may have further members that aren't given here. A pair of members is compared in the methods that have both. The methods disagree on it if two put it in opposite orders, each by more than any stated margin, and it's otherwise too close to tell if one is within that margin. Signs are counted likewise. A percentage is null where the mean size is within the margin. Agreement between methods doesn't show that they're right.", "quantities": [{"quantity": "the barrier from the start, in eV", "methods_and_checks": ["Plane-wave PAW DFT, with waves that fade out about a cutoff of 510 eV and end at 561, the one k-point (¼, ¼, ¼) and 0.01 eV of Gaussian smearing. A learned potential proposed each route, and r²SCAN and HSE06 each relaxed its ends and its elastic band, unless a member's note says otherwise. The other hybrids are single points on HSE06's path, and the other functionals on r²SCAN's. Each member has its own lowest route, so the partner atoms can differ, as well as what the series changes. A route has a start and an end. Each is this route's own local minimum, with the reactants or the products side by side, and their lowest form can lie well under it. Against 10 measured activation energies of H₂'s reaction with dangling bonds and of the H's loss, with zero-point terms, HSE06 was 0.35 eV off on average (16% of their size). That missed our marks, but beat predicting no change between like cases. The others' mean misses were: HISS 0.36 eV (17%), r²SCAN 0.39 eV (18%). At the Si and Ge of a channel, its barriers counted from H₂ in the gas were on average 0.33 eV too low (21%), and its energies to free an H atom 0.48 eV too high (18%). Some of the measured barriers count from H₂ dissolved in the oxide, which could move that first error by 0.1 eV (6%) either way. Those are all in Si, SiGe, SiC or SiO₂, and no other material's, passivant's or step's energy was checked."], "members": [{"member": "0%: a vacancy of O, with orthorhombic HfO₂", "note": "In r²SCAN an atom over 5 Å away moves by over 0.4 Å between the ends, so the energies may include a change in the stack itself. The two paths differ in whether O211–H262 changes, so some of the functionals' spread may come from that. HSE06's end relaxed to another structure than r²SCAN's, with an atom over 0.7 Å away, so their reaction energies and the barriers from there can't be compared.", "HSE06": 1.47, "HISS": 1.66, "r²SCAN": 1.53}, {"member": "50%: a vacancy of O, with orthorhombic Hf₀.₅Zr₀.₅O₂", "note": "The two paths differ in whether O211–H262 changes, so some of the functionals' spread may come from that. HSE06's end relaxed to another structure than r²SCAN's, with an atom over 0.7 Å away, so their reaction energies and the barriers from there can't be compared.", "HSE06": 1.49, "HISS": 1.69, "r²SCAN": 1.54}], "agreement": {"margin": 0.05, "all methods": {"on_each_member's_sign": {"agree": 2, "disagree": 0}, "on_each_pair's_order": {"agree": 0, "disagree": 0, "too_close_to_tell": 1}}, "HISS against HSE06": {"on_each_member's_sign": {"agree": 2, "disagree": 0}, "on_each_pair's_order": {"agree": 0, "disagree": 0, "too_close_to_tell": 1}, "mean_difference": 0.195, "mean_absolute_difference_as_percent_of_the_mean_size": 13.2, "mean_absolute_difference_in_changes_between_members_as_percent_of_their_mean_size": null}, "r²SCAN against HSE06": {"on_each_member's_sign": {"agree": 2, "disagree": 0}, "on_each_pair's_order": {"agree": 0, "disagree": 0, "too_close_to_tell": 1}, "mean_difference": 0.055, "mean_absolute_difference_as_percent_of_the_mean_size": 3.7, "mean_absolute_difference_in_changes_between_members_as_percent_of_their_mean_size": null}}}, {"quantity": "the reverse barrier, in eV", "methods_and_checks": ["Plane-wave PAW DFT, with waves that fade out about a cutoff of 510 eV and end at 561, the one k-point (¼, ¼, ¼) and 0.01 eV of Gaussian smearing. A learned potential proposed each route, and r²SCAN and HSE06 each relaxed its ends and its elastic band, unless a member's note says otherwise. The other hybrids are single points on HSE06's path, and the other functionals on r²SCAN's. Each member has its own lowest route, so the partner atoms can differ, as well as what the series changes. A route has a start and an end. Each is this route's own local minimum, with the reactants or the products side by side, and their lowest form can lie well under it. Against 10 measured activation energies of H₂'s reaction with dangling bonds and of the H's loss, with zero-point terms, HSE06 was 0.35 eV off on average (16% of their size). That missed our marks, but beat predicting no change between like cases. The others' mean misses were: HISS 0.36 eV (17%), r²SCAN 0.39 eV (18%). At the Si and Ge of a channel, its barriers counted from H₂ in the gas were on average 0.33 eV too low (21%), and its energies to free an H atom 0.48 eV too high (18%). Some of the measured barriers count from H₂ dissolved in the oxide, which could move that first error by 0.1 eV (6%) either way. Those are all in Si, SiGe, SiC or SiO₂, and no other material's, passivant's or step's energy was checked."], "members": [{"member": "0%: a vacancy of O, with orthorhombic HfO₂", "note": "The two functionals' paths differ, so only the values on HSE06's are given here. In r²SCAN an atom over 5 Å away moves by over 0.4 Å between the ends, so the energies may include a change in the stack itself. The two paths differ in whether O211–H262 changes, so some of the functionals' spread may come from that. HSE06's end relaxed to another structure than r²SCAN's, with an atom over 0.7 Å away, so their reaction energies and the barriers from there can't be compared.", "HSE06": 0.55, "HISS": 0.61}, {"member": "50%: a vacancy of O, with orthorhombic Hf₀.₅Zr₀.₅O₂", "note": "The two functionals' paths differ, so only the values on HSE06's are given here. The two paths differ in whether O211–H262 changes, so some of the functionals' spread may come from that. HSE06's end relaxed to another structure than r²SCAN's, with an atom over 0.7 Å away, so their reaction energies and the barriers from there can't be compared.", "HSE06": 0.56, "HISS": 0.62}], "agreement": {"margin": 0.05, "HISS against HSE06": {"on_each_member's_sign": {"agree": 2, "disagree": 0}, "on_each_pair's_order": {"agree": 0, "disagree": 0, "too_close_to_tell": 1}, "mean_difference": 0.06, "mean_absolute_difference_as_percent_of_the_mean_size": 10.8, "mean_absolute_difference_in_changes_between_members_as_percent_of_their_mean_size": null}}}, {"quantity": "the reaction energy, in eV", "methods_and_checks": ["Plane-wave PAW DFT, with waves that fade out about a cutoff of 510 eV and end at 561, the one k-point (¼, ¼, ¼) and 0.01 eV of Gaussian smearing. A learned potential proposed each route, and r²SCAN and HSE06 each relaxed its ends and its elastic band, unless a member's note says otherwise. The other hybrids are single points on HSE06's path, and the other functionals on r²SCAN's. Each member has its own lowest route, so the partner atoms can differ, as well as what the series changes. A route has a start and an end. Each is this route's own local minimum, with the reactants or the products side by side, and their lowest form can lie well under it. Against 10 measured activation energies of H₂'s reaction with dangling bonds and of the H's loss, with zero-point terms, HSE06 was 0.35 eV off on average (16% of their size). That missed our marks, but beat predicting no change between like cases. The others' mean misses were: HISS 0.36 eV (17%), r²SCAN 0.39 eV (18%). At the Si and Ge of a channel, its barriers counted from H₂ in the gas were on average 0.33 eV too low (21%), and its energies to free an H atom 0.48 eV too high (18%). Some of the measured barriers count from H₂ dissolved in the oxide, which could move that first error by 0.1 eV (6%) either way. Those are all in Si, SiGe, SiC or SiO₂, and no other material's, passivant's or step's energy was checked."], "members": [{"member": "0%: a vacancy of O, with orthorhombic HfO₂", "note": "The two functionals' paths differ, so only the values on HSE06's are given here. In r²SCAN an atom over 5 Å away moves by over 0.4 Å between the ends, so the energies may include a change in the stack itself. The two paths differ in whether O211–H262 changes, so some of the functionals' spread may come from that. HSE06's end relaxed to another structure than r²SCAN's, with an atom over 0.7 Å away, so their reaction energies and the barriers from there can't be compared.", "HSE06": 0.92, "HISS": 1.05}, {"member": "50%: a vacancy of O, with orthorhombic Hf₀.₅Zr₀.₅O₂", "note": "The two functionals' paths differ, so only the values on HSE06's are given here. The two paths differ in whether O211–H262 changes, so some of the functionals' spread may come from that. HSE06's end relaxed to another structure than r²SCAN's, with an atom over 0.7 Å away, so their reaction energies and the barriers from there can't be compared.", "HSE06": 0.93, "HISS": 1.07}], "agreement": {"margin": 0.05, "HISS against HSE06": {"on_each_member's_sign": {"agree": 2, "disagree": 0}, "on_each_pair's_order": {"agree": 0, "disagree": 0, "too_close_to_tell": 1}, "mean_difference": 0.135, "mean_absolute_difference_as_percent_of_the_mean_size": 14.6, "mean_absolute_difference_in_changes_between_members_as_percent_of_their_mean_size": null}}}]}